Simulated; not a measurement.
{"step": "CH2NH2* → CH2NH* + H*", "face": "Al₃Ta(110)", "about": "Part of a network of reactions for the thermal atomic layer deposition of Al3Ta on itself. The slab was cut from the crystal at rev-vdW-DF2's lattice (a = 3.846, c = 8.550 Å), and is 8.1 Å thick, with its lowest 57% of atoms held and Al outermost. In rev-vdW-DF2 it had the lowest surface energy of 23 endings of 9 low-index faces that aren't polar, each in its smallest cell, at chemical potentials midway between those of the film's equilibria with its two neighbouring solids. In rev-vdW-DF2's tests of this slab with Cl, CO and an adatom, a finer k-mesh than the energies' moved an energy of adsorption by up to 0.01 eV (0.7%), a wider cell (where the site was the same) by 0.01 eV (0.6%), and more held layers by 0.04 eV (2.3%), where the percentages are of those energies' mean size.", "method": "Plane-wave PAW DFT in our DFT code. rev-vdW-DF2 made the structures and vibrations, from starts that learned potentials proposed, and r²SCAN+rVV10, optB88-vdW and RPBE are single points on those structures. optB88-vdW is close kin to rev-vdW-DF2, so their agreement shows little, and RPBE has no dispersion, so it binds large fragments too weakly. A star marks what is adsorbed. Each fragment is alone in its cell on a clean face, where a film that grows is crowded and rough. Energies are electronic, with no zero-point energy unless they say so. The slab is Al66Ta18, with its lowest 48 atoms held, in a cell of 1.40 nm² by 25 Å, with a dipole correction. Its k-mesh is 2×2 shifted for structures and 3×3 for energies, which are extrapolated from a Gaussian smearing of 0.2 eV. Each energy had a search for lower electronic states. rev-vdW-DF2's also tested for a magnet, and the other methods have spin only where it found one. Wavenumbers are with the slab held still, so by the reduced mass the stretch of a bond to one of its atoms is too low, by up to about half where that atom is much the lighter. Reactants and products are each at their lowest found, and apart, from runs that aren't among those timed here. Atoms count as bonded within 1.22 times the sum of their covalent radii plus 0.1 Å, and hollows of different stacking aren't told apart.", "search": "The learned potential PET-MAD began 18 scans and 40 guesses with the bonds half made, and refined the lowest, which it also tried at 24 other places. Another learned potential climbed from 32 copies of the lowest tops. DFT tried 2 of the lowest paths, and a lower one may exist. Moves between sites and conformers are taken to be faster than the step. One calculator jumped between all these structures, which is the likely cause of any warning on its trajectory's energy.", "known_errors": ["Against 15 barriers of small molecules on Ru, Rh, Ir and NiAl, derived from measurements (three are those of functionals that match molecular beams, one of them RPBE), the mean absolute error was 0.41 eV (46% of the mean size) in rev-vdW-DF2, 0.50 (55%) in r²SCAN+rVV10, 0.35 (39%) in optB88-vdW and 0.16 (18%) in RPBE. On average rev-vdW-DF2 put the 7 from the gas 0.56 eV (77%) too low, the 5 splittings on the surface 0.29 eV (31%) too low and the 3 recombinations 0.28 eV (22%) too high. In rev-vdW-DF2, 29 differences between them of over 0.2 eV (0.87 on average) were 58% off, and 86% had the right sign. So rev-vdW-DF2 missed our pass mark (0.2 eV and 25%, with differences under 50% off and 85% right in sign). RPBE met it. Trends between faces are barely tested. No measured case had a halogen, a precursor or a large ligand, or was on Mo or a silicide.", "A random 162 steps were searched again on PET-MAD alone, about three times as hard and from another seed. In rev-vdW-DF2 its top was over 0.1 eV lower (about 14% of a typical barrier) in 24, and that much higher in 11. Only 10 of the lower ones were converged saddles that lead to the products, and those were at most 0.5 eV lower.", "As a test of the program alone, VASP made r²SCAN+rVV10 single points on the same structures for 1099 steps of smaller fragments without spin. Its barriers differed from our DFT code's by a mean 0.004 eV (0.6% of their mean size), and by at most 0.03."], "outcome": "The top is a saddle that was converged on DFT's forces, with a negative curvature along its mode. DFT relaxations from its two sides gave the structures before and after it. Those could stop at 0.05 eV/Å, so either may be a shelf and no true minimum.", "top_above_the_reactants_eV": {"rev-vdW-DF2": 1.12, "r²SCAN+rVV10": 1.23, "optB88-vdW": 1.15, "RPBE": 1.22, "range": "0.11 eV, 9% of their mean size (0.11 eV without RPBE)"}, "reaction_energy_eV": {"rev-vdW-DF2": 0.58, "r²SCAN+rVV10": 0.67, "optB88-vdW": 0.56, "RPBE": 0.86, "range": "0.30 eV, 45% of their mean size (0.11 eV without RPBE)", "signs": "agree"}, "rates": {"about": "By transition-state theory, at kT/h over the highest in free energy of the top and the two sides, with no tunnelling, diffusion or count of equivalent paths. Where two fragments meet, a constant is per site, and is to be multiplied by both coverages. The adsorbate's atoms vibrate harmonically on a rigid slab, with imaginary modes and those under 50 cm⁻¹ raised to that, which understates the entropy of what is loosely bound.", "°C": [200, 300, 400], "forward": {"rev-vdW-DF2_zero_point_change_to_the_top_eV": -0.23, "rev-vdW-DF2_prefactor_over_the_top_at_300_°C_per_s": "4.9e+12", "log10_rate_constant_per_s": {"rev-vdW-DF2": [3.2, 4.9, 6.1], "r²SCAN+rVV10": [2.0, 4.0, 5.3], "optB88-vdW": [2.9, 4.7, 5.9], "RPBE": [2.1, 4.0, 5.3], "range": [1.2, 0.9, 0.8], "range_without_RPBE": [1.2, 0.9, 0.8]}}, "backward": {"rev-vdW-DF2_zero_point_change_to_the_top_eV": -0.05, "rev-vdW-DF2_prefactor_over_the_top_at_300_°C_per_s": "1.8e+13", "log10_rate_constant_per_s": {"rev-vdW-DF2": [8.0, 9.0, 9.7], "r²SCAN+rVV10": [7.8, 8.8, 9.5], "optB88-vdW": [7.5, 8.6, 9.3], "RPBE": [9.9, 10.5, 11.0], "range": [2.4, 1.9, 1.7], "range_without_RPBE": [0.5, 0.4, 0.4]}}}, "in_rev-vdW-DF2": {"apart": {"CH2NH2*": "C to 1 Al; N to 1 Al", "CH2NH*": "C to 1 Ta; N to 2 Al", "H*": "H to 2 Al"}, "along_the_path": {"before": {"eV_against_the_top_on_the_structures_mesh": -1.13, "parting_N4–H5_Å": 1.03, "bonded": "C to 1 Al; N to 1 Al"}, "top": {"eV_against_the_top_on_the_structures_mesh": 0.0, "parting_N4–H5_Å": 1.53, "bonded": "C to 1 Al; N to 1 Al; H to 1 Al and 1 Ta"}, "after": {"eV_against_the_top_on_the_structures_mesh": -0.67, "parting_N4–H5_Å": 2.33, "bonded": "C to 1 Al; N to 2 Al; H to 2 Al and 1 Ta"}}, "at_the_top": {"bonds_to_the_slab_Å": {"C1–Al(s)": [2.04], "N4–Al(s)": [1.9], "H5–Al(s)": [1.93], "H5–Ta(s)": [2.12]}, "own_bonds_Å": {"C1–H2": 1.1, "C1–H3": 1.11, "C1–N4": 1.46, "N4–H6": 1.02}, "bader_charge_e": -1.44, "bader_charges_e": {"C1": -0.27, "H2": -0.01, "H3": -0.01, "N4": -1.29, "H5": -0.2, "H6": 0.34}, "work_function_eV": {"clean": 4.01, "with_it": 3.96}, "d_band_centre_of_the_bonded_atoms_when_clean_eV": 0.47, "largest_move_of_a_slab_atom_Å": 0.23, "wavenumbers_cm-1": "1143i 136 207 266 420 488 528 632 888 990 1026 1058 1125 1237 1420 2887 2938 3356", "structure_Å": "C1 0.00 0.00 2.05; H2 0.58 0.56 2.80; H3 -0.05 -1.06 2.37; N4 -1.31 0.59 1.82; H5 -0.98 1.60 0.73; H6 -1.80 0.97 2.64; Al(s) 0.85 0.06 0.20; Al(s) -2.05 0.10 0.14; Ta(s) -0.62 2.25 -1.26"}}, "run_times": ["a search for a fragment's poses with the learned potential PET-MAD (90 atoms): 231 s on 16 vCPUs (Intel Xeon).", "a search for a step's saddles with the learned potential PET-MAD (90 atoms): 738 s on 16 vCPUs (AMD EPYC).", "rev-vdW-DF2 search for a saddle and its ends in our DFT code, with the learned potential PET-MAD choosing the steps (90 atoms): 677 s on 16 vCPUs (AMD EPYC).", "rev-vdW-DF2 relaxation of a slab in our DFT code (84 atoms): 35 s on 16 vCPUs (AMD EPYC).", "rev-vdW-DF2 single point on a slab in our DFT code, with a search for lower electronic states, 3 runs (84 to 90 atoms): 18 to 339 s each on 16 vCPUs (AMD EPYC, Intel Xeon).", "r²SCAN+rVV10 single point on a slab in our DFT code, with a search for lower electronic states, 2 runs (84 to 90 atoms): 126 to 163 s each on 16 vCPUs (AMD EPYC).", "optB88-vdW single point on a slab in our DFT code, with a search for lower electronic states, 2 runs (84 to 90 atoms): 29 to 98 s each on 16 vCPUs (AMD EPYC, Intel Xeon).", "RPBE single point on a slab in our DFT code, with a search for lower electronic states, 2 runs (84 to 90 atoms): 28 to 58 s each on 16 vCPUs (AMD EPYC, Intel Xeon).", "searches for saddles and their ends with a learned potential, and not DFT (90 atoms): 26 s on one shared H100.", "rev-vdW-DF2 force constants of an adsorbate by finite differences in our DFT code (90 atoms): 738 s on 16 vCPUs (Intel Xeon)."]}